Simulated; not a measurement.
{"formula": "LaAg2O4", "space_group": "C2/c", "property": "dielectric response", "method": {"name": "r²SCAN finite displacements for the vibrations and the Born charges, by forces and Berry phases, and HSE06 perturbation theory for the electronic permittivity, at 0 K, in its magnetic order", "program": "dft", "known_error": "In our tests of this method on magnetic insulators in which HSE06 gave a value, most of them with a U, the electronic permittivity was typically 5% from the measured one (12 crystals, whose mean errors reached 10%), and the static one typically 7% (15, many measured at room temperature, whose mean errors reached 21%), but no tested crystal had a moment on a 4d or 5d metal."}, "notes": ["Perturbation theory here doesn't take r²SCAN with spin, so the electronic permittivity is HSE06's, on the same structure.", "The indices and the reflectance, at normal incidence, hold well below the gap and above the vibrations, and the polarisability is by Clausius and Mossotti's relation. A single permittivity is a mean over directions, and the single index and the reflectance follow from the mean electronic permittivity. The principal indices are listed lowest first, and the birefringence is their spread.", "Tensors have x along a and y in the plane of a and b, and a Born tensor is that of the atom at its site's listed position, with a row for each direction of the field. An element's sites are numbered in the structure's order.", "The listed frequencies are harmonic, at Γ and transverse, with each degenerate set given once. Stability away from Γ wasn't calculated.", "The remaining notes are on the crystal's structure and ground state.", "r²SCAN can choose the wrong magnetic order, or give one to a crystal that really has none."], "caution": "Some of these results are doubtful; see the notes after them.", "structure": {"cell": {"a": 8.47, "b": 10.373, "c": 6.054, "beta": 133.45}, "sites": [["Ag", "4a", 0, 0, 0], ["Ag", "4c", 0.25, 0.25, 0], ["La", "4e", 0, 0.3754, 0.25], ["O", "8f", 0.1593, 0.181, 0.2086], ["O", "8f", 0.2002, 0.4256, 0.0878]], "relaxed_in": "r²SCAN", "starting_structure": "a guess, made by putting other elements into another crystal's structure, and relaxing or resizing it with learned potentials"}, "values": {"static_permittivity": 15.1, "electronic_permittivity": 6.88, "ionic_permittivity": 8.26, "refractive_index": 2.62, "principal_refractive_indices": [2.435, 2.551, 2.862], "birefringence": 0.428, "reflectance_below_the_gap": 0.201, "electronic_polarisability_Å3_per_formula_unit": 15.3, "static_permittivity_tensor": [[15.5, 0, -1.0], [0, 16.3, 0], [-1.0, 0, 13.6]], "electronic_permittivity_tensor": [[6.2, 0, -0.29], [0, 8.19, 0], [-0.29, 0, 6.24]], "born_charges_e": [{"site": "Ag1", "mean": 2.17, "tensor": [[1.39, 0.61, 0.48], [0.66, 2.95, -0.33], [0.45, -0.55, 2.16]]}, {"site": "Ag2", "mean": 1.69, "tensor": [[2.53, -0.68, -1.3], [-0.24, 1.8, -1.01], [-1.52, 0.49, 0.75]]}, {"site": "La", "mean": 4.5, "tensor": [[4.81, 0, -0.37], [0, 4.26, 0], [0.02, 0, 4.42]]}, {"site": "O1", "mean": -2.13, "tensor": [[-2.36, -0.15, 0.75], [-0.48, -1.91, 0.47], [0.29, 0.18, -2.12]]}, {"site": "O2", "mean": -2.05, "tensor": [[-2.01, 0.42, -0.16], [0.65, -2.59, 0.3], [0.23, -0.64, -1.54]]}], "infrared_active_frequencies_cm-1": [101, 112, 117, 121, 124, 133, 137, 148, 152, 184, 189, 211, 296, 308, 336, 380, 388, 422, 424, 443, 517, 530, 538, 556], "permittivity_that_each_adds": [0.04, 0.29, 0.01, 1.05, 0.33, 0.15, 0.33, 0.07, 0.29, 1.49, 0.13, 0.64, 0.65, 0.28, 0.23, 0.0, 0.5, 0.11, 0.34, 0.15, 0.59, 0.57, 0.02, 0.01], "other_optical_frequencies_cm-1": [134, 140, 150, 241, 259, 269, 269, 306, 345, 384, 432, 467, 470, 487, 512], "highest_polar_longitudinal_frequency_cm-1": 608}, "ground_state": {"method": "r²SCAN", "program": "dft", "energy_above_hull_meV_per_atom": 0, "magnetic_order": "antiferromagnetic"}, "notes_on_the_results": {"notes": ["Of the 8.26 that the ions add to the mean permittivity, 1.49 comes from the vibration at 184 cm⁻¹ (kinetic energy 57% Ag, 27% La and 16% O) and 1.05 from that at 121 cm⁻¹ (51% La and 45% Ag). The lowest vibration that adds 0.1 or more is at 112 cm⁻¹ (75% Ag and 21% La), and adds 0.29. The polar vibrations' mean frequency, weighted by what each adds and taken over inverse squares, is 184 cm⁻¹.", "The lowest optical vibration's kinetic energy is 78% Ag and 20% La, and the highest one's 87% O and 13% Ag.", "Where the gap without exact exchange is narrow or closed, as it is here, HSE06's electronic permittivity can be far off.", "The structure's symmetry forbids piezoelectricity.", "For comparison, the crystal was relaxed again and calculated wholly in PBEsol, with a U of 5 eV on Ag. Its volume there is 1.0% smaller. Its gap on the k-mesh is then 0.57 eV. That gives a mean electronic permittivity of 9.99 and a static one of 17.9, with the lowest vibration at 93 cm⁻¹. That relaxation, and any run in PBEsol with phonons or Berry phases, count in this record's times, but not in its values.", "The remaining notes are on the crystal's structure and ground state.", "Without a U, the gap in r²SCAN of a compound with moments on an open d shell can be several times too narrow."]}, "run_times": {"this_property": ["r²SCAN finite-difference Γ-point phonons with their ground state (14 atoms, 192 k-points, spin-polarised): 20 min on 16 vCPUs (Intel Xeon).", "r²SCAN single point with Berry-phase polarisation, 22 runs (14 atoms, 6×6×6 k-mesh, spin-polarised): 16 to 46 s each on 16 vCPUs, summing to 13 min.", "HSE06 single point (14 atoms, 48 k-points, spin-polarised): 71 s on 16 vCPUs (Intel Xeon).", "HSE06 DFPT permittivity and Born charges with their ground state (14 atoms, 48 k-points, further k-points of its own for the field's response, spin-polarised): 8.0 min on 32 vCPUs (AMD EPYC).", "PBEsol+U single point, 4 runs (14 atoms, spin-polarised): from 6 s (3×3×3 k-mesh, light settings) to 18 s (60 k-points) on 4 vCPUs (AMD EPYC), summing to 47 s.", "PBEsol+U single point, 2 runs (14 atoms, spin-polarised): 11 s (6×6×6 k-mesh) and 18 s (192 k-points) on 16 vCPUs (AMD EPYC).", "PBEsol+U search for the lowest filling of the orbitals, 2 runs (14 atoms, 16 k-points, spin-polarised, light settings): 7 to 19 s each on 4 vCPUs (AMD EPYC).", "PBEsol+U relaxation (14 atoms, 5×5×5 k-mesh, spin-polarised, 7 steps): 22 s on 16 vCPUs (AMD EPYC).", "PBEsol+U single point with band energies, 2 runs (14 atoms, 192 k-points, spin-polarised): 22 s (bands at 119 k-points) and 39 s (bands at 345 k-points) on 16 vCPUs (AMD EPYC).", "PBEsol+U DFPT Γ-point phonons, permittivity and Born charges with their ground state (14 atoms, 192 k-points, further k-points of its own for the field's response, spin-polarised): 4.3 min on 16 vCPUs (AMD EPYC).", "Together these used 15 vCPU-hours."]}}